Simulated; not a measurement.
{"formula": "LaCe3Pr2N6", "space_group": "C2/m", "property": "plasma frequency and Fermi velocity", "method": {"name": "r²SCAN", "program": "Our DFT code and BoltzTraP2 26.3.1", "known_error": "In our tests on 28 metals, its plasma frequencies missed the measured ones by 13% in the median and were mostly too high, most of all in the magnets Fe and FeSn, at 1.7 and 2.6 times the measured."}, "notes": ["BoltzTraP2 interpolated the bands from 8588 irreducible k-points. The sums over the Fermi surface are at 300 K, without spin–orbit coupling. The plasma frequency is Drude's, unscreened. All electrons are taken to have one mean free path λ, which isn't calculated. Correlations that make electrons heavier are left out.", "These are the figures of the magnetic order that is given, and can change much with that order.", "Where Ce's 4f states lie at the Fermi level, their correlation can make the real velocity and plasma frequency far lower.", "The remaining notes are on the crystal's structure and ground state.", "Pr is calculated as trivalent, with its 4f electrons held in the core, so their moment and levels are left out. Its PAW file is pslibrary's, regenerated with an added f projector that was set by agreement with VASP.", "r²SCAN leaves the 4f electron of trivalent Ce at the Fermi level, which can make an insulator a metal. A partly filled 4f shell has several states in r²SCAN, and a calculation can end in one that is up to 0.1 eV per atom above the lowest.", "r²SCAN can give a metal moments that are too large, or that the real one lacks, and can choose the wrong order."], "caution": "The crystal's structure or ground state is in some doubt; see the notes after the results.", "structure": {"cell": {"a": 15.868, "b": 3.634, "c": 7.284, "beta": 103.43}, "sites": [["La", "2a", 0, 0, 0], ["Ce", "2c", 0, 0, 0.5], ["Ce", "4i", 0.3327, 0, 0.1673], ["Pr", "4i", 0.3328, 0, 0.6655], ["N", "4i", 0.1634, 0, 0.5916], ["N", "4i", 0.1711, 0, 0.0747], ["N", "4i", 0.4964, 0, 0.2618]], "relaxed_in": "r²SCAN", "starting_structure": "a calculated one from the Alexandria database"}, "values": {"plasma_frequency_eV": 2.34, "rms_fermi_velocity_1e5_m_per_s": 2.59, "resistivity_times_mean_free_path_1e-16_ohm_m2": 27.9, "lowest_plasma_frequency_eV": 1.9, "highest_plasma_frequency_eV": 2.63, "resistivity_times_mean_free_path_along_best_axis_1e-16_ohm_m2": 23.0, "resistivity_times_mean_free_path_along_worst_axis_1e-16_ohm_m2": 39.0}, "ground_state": {"method": "r²SCAN", "program": "our DFT code", "energy_above_hull_meV_per_atom": 0, "magnetic_order_without_the_4f_moments_of_Pr": "antiferromagnetic", "kind_of_order_is_decided_in_this_method": false}, "notes_on_the_results": {"notes": ["The plasma frequency is 2.63 eV along b, 2.43 at 21° from [101] and 1.90 at 20° from [10−1], with a root mean square of 2.34. On their own k-mesh, these sums have 0.53 states per eV and atom at the Fermi level.", "The resistivity times λ is 23.0 × 10⁻¹⁶ Ω m² along b, 26.1 at 21° from [101] and 39.0 at 20° from [10−1], with a harmonic mean of 27.9.", "The remaining notes are on the crystal's structure and ground state.", "The magnetic order is undecided, since the lowest states are too close to rank with confidence."]}, "run_times": {"this_property": ["Our DFT code, r²SCAN single point with band energies, 37 runs (24 atoms, 300 k-points, spin-polarised): from 1.8 min (bands at 389 k-points) to 9.6 min (bands at 452 k-points) on 16 vCPUs, summing to 2.5 h.", "BoltzTraP2, band interpolation and Boltzmann transport, 5 runs (24 atoms, 18 bands): from 4 s (56 irreducible k-points) to 49 s (2,886 irreducible k-points) on 4 vCPUs (AMD EPYC), summing to 72 s.", "BoltzTraP2, band interpolation and Boltzmann transport (24 atoms, 18 bands, 8,588 irreducible k-points): 3.5 min on 32 vCPUs (AMD EPYC).", "Together these used 41 vCPU-hours."]}}